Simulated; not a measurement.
{"formula": "Ag4In3", "space_group": "I4/mmm", "property": "orbital make-up of the electronic states", "method": {"name": "r²SCAN, with Löwdin's projections of the states", "program": "our DFT code", "known_error": "In our tests on 61 crystals, our DFT code and VASP agreed within 0.05 eV on a centre and 1 point on a share nine times in ten, but another choice of orbitals often changes a share by 10 to 60% of itself, and typically moves a centre by 0.1 eV, or by 0.3 for an early metal's d and 0.7 for a metal's p."}, "notes": ["Our DFT code projects the states on free atoms' orbitals, made orthogonal by Löwdin's method, and our own script averages over energy, so counts and shares are approximate.", "A shell's centre is the mean energy of the middle 80% of its filled states, over all its element's atoms, and its marks are the means around their 10% and 90% points. Its count includes its share of the bonds, so a formally empty shell has one too.", "Energies are from the Fermi level, and states are counted down to −12 eV, or −17 for In 5s and In 5p. A shell may have gaps between its marks, so its centre is a mean and needn't be a level. Weight in a distant band can pull a mark far out, and the centre too.", "Densities of states are of both spins, and are converged to about 5%, except beside narrow peaks and in dips. Those at the Fermi level are averaged over about 0.1 eV, so beside a steep edge they take in its tail.", "The rest of the states lies in shells that aren't named, such as most elements' outer s, or in no orbital, as between the atoms. Most metals' empty p shells aren't projected on, so their neighbours' counts and shares take in part of that weight.", "These states are calculated without spin–orbit coupling, which would split In 5p."], "structure": {"cell": {"a": 3.659, "c": 20.95}, "sites": [["Ag", "4e", 0, 0, 0.1391], ["Ag", "4e", 0, 0, 0.429], ["In", "2a", 0, 0, 0], ["In", "4e", 0, 0, 0.2925]], "relaxed_in": "r²SCAN", "starting_structure": "a calculated one from the Alexandria database"}, "values": {"filled_shells": {"Ag 4d": {"electrons_per_atom": 9.8, "centre_eV": -5.2, "lower_mark_eV": -6.1, "upper_mark_eV": -4.2}, "In 5s": {"electrons_per_atom": 1.3, "centre_eV": -5.42, "lower_mark_eV": -8.7, "upper_mark_eV": -1.1}, "In 5p": {"electrons_per_atom": 2.2, "centre_eV": -3.52, "lower_mark_eV": -7.4, "upper_mark_eV": -0.6}}, "states_at_the_fermi_level_per_eV_per_atom": 0.29, "mean_states_per_eV_per_atom_in_ranges_from_the_fermi_level": {"−1.5 to 0 eV": 0.3, "−0.3 to 0 eV": 0.27, "0 to 0.3 eV": 0.25, "0 to 1.5 eV": 0.3}, "shares_at_the_fermi_level_percent": {"In 5p": 54, "In 5s": 15, "Ag 4d": 9, "the rest": 22}, "states_at_the_fermi_level_per_eV_per_atom_of_its_element": {"Ag 4d": 0.046, "In 5s": 0.1, "In 5p": 0.36}}, "ground_state": {"method": "r²SCAN", "program": "our DFT code", "energy_above_hull_meV_per_atom": 44, "magnetic_order": "none"}, "notes_on_the_results": {"notes": ["Within 1.5 eV of the Fermi level the density of states, per eV and atom and averaged over about 0.1 eV, is highest (0.40) at +1.10 eV. Within 1.5 eV of the Fermi level it is lowest (0.22) at +0.25 eV."]}, "run_times": {"this_property": ["Our DFT code, r²SCAN single point with density of states (7 atoms, 10×10×10 k-mesh, 18×18×18 k-mesh for the density of states): 26 s on 16 vCPUs (AMD EPYC)."]}}